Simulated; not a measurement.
{"formula": "Y5PtGa2", "space_group": "I4/mcm", "property": "electric field gradients and quadrupole couplings", "method": {"name": "r²SCAN", "program": "dft", "known_error": "These runs use's own PAW data, which differ from the ground state's."}, "notes": ["The gradients are for atoms at rest. Vzz is the tensor's principal value of largest size. A coupling is the size of eQVzz/h, for the isotope's tabulated quadrupole moment Q (Stone, IAEA, INDC(NDS)-0833, 2021). A site's number counts its element's sites in the structure's order.", "Spin–orbit coupling is left out, which can move the gradients at and beside Pt. In our tests it moved some heavy elements' by next to nothing, and Bi's in Bi₂Se₃ by over half.", "We haven't compared a gradient at Pt with measurement, so the known error doesn't cover it."], "caution": "Some of these results are doubtful; see the notes after them.", "values": {"sites": {"Y1": {"Vzz_1e21_V_per_m2": 9.9, "asymmetry": 0.0}, "Y2": {"Vzz_1e21_V_per_m2": 2.31, "asymmetry": 0.98}, "Pt": {"Vzz_1e21_V_per_m2": -7.88, "asymmetry": 0.0, "Vzz_axis": "along c"}, "Ga": {"Vzz_1e21_V_per_m2": 2.84, "asymmetry": 0.89, "isotope": "69Ga", "quadrupole_coupling_size_MHz": 11.8, "highest_NQR_line_MHz": 6.62}}}, "structure": {"cell": {"a": 7.41, "c": 14.65}, "sites": [["Y", "4c", 0, 0, 0], ["Y", "16l", 0.1738, 0.6738, 0.1483], ["Pt", "4a", 0, 0, 0.25], ["Ga", "8h", 0.38, 0.88, 0]], "relaxed_in": "r²SCAN", "starting_structure": "a calculated one from the Alexandria database"}, "ground_state": {"method": "r²SCAN", "program": "dft", "energy_above_hull_meV_per_atom": 61, "magnetic_order": "none"}, "notes_on_the_results": {"notes": ["By Löwdin's projections in the DFT code, Pt's d orbitals hold 9.00 electrons, and dxy + dx²−y² − (dxz + dyz)/2 − dz² is 0.00, with z along the axis of Vzz. These counts move charge from anions to cations, so they compare only between sites with like neighbours, and to about 0.03 electron. A positive imbalance makes Vzz more positive, but uneven p orbitals, which aren't counted, often outweigh it.", "The gradient at Pt is what is left of large parts that cancel.", "At Y1, Y2 and Ga, a coarser mesh of k-points may change the gradient by up to a quarter, or by 0.04 × 10²¹ V/m² where it is small.", "Where the asymmetry is near 1, Vzz's sign and axis say little."]}, "run_times": {"this_property": ["r²SCAN single point with electric field gradients (16 atoms, 432 k-points): 56 s on 4 vCPUs (Intel Xeon).", "r²SCAN single point with electric field gradients on a coarser k-mesh as a check (16 atoms, 245 k-points): 33 s on 4 vCPUs (Intel Xeon).", "r²SCAN single point (16 atoms, 245 k-points): 67 s on 4 vCPUs (Intel Xeon).", "Together these used 10 vCPU-minutes."]}}